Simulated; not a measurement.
{"formula": "Y5Ru4Pt", "space_group": "P4/mmm", "property": "orbital make-up of the electronic states", "method": {"name": "r²SCAN, with Löwdin's projections of the states", "program": "our DFT code", "known_error": "In our tests on 61 crystals, our DFT code and VASP agreed within 0.05 eV on a centre and 1 point on a share nine times in ten, but another choice of orbitals often changes a share by 10 to 60% of itself, and typically moves a centre by 0.1 eV, or by 0.3 for an early metal's d and 0.7 for a metal's p."}, "notes": ["Our DFT code projects the states on free atoms' orbitals, made orthogonal by Löwdin's method, and our own script averages over energy, so counts and shares are approximate.", "A shell's centre is the mean energy of the middle 80% of its filled states, over all its element's atoms, and its marks are the means around their 10% and 90% points. Its count includes its share of the bonds, so a formally empty shell has one too.", "Energies are from the Fermi level, and states are counted down to −12 eV, or −17 for Y 4d. A shell may have gaps between its marks, so its centre is a mean and needn't be a level. Weight in a distant band can pull a mark far out, and the centre too.", "Densities of states are of both spins, and are converged to about 5%, except beside narrow peaks and in dips. Those at the Fermi level are averaged over about 0.1 eV, so beside a steep edge they take in its tail.", "The rest of the states lies in shells that aren't named, such as most elements' outer s, or in no orbital, as between the atoms. Most metals' empty p shells aren't projected on, so their neighbours' counts and shares take in part of that weight.", "The d shell of Y is wide enough to take in part of the neighbours' states, so its weight in the filled states and at the Fermi level can be too high.", "These states are calculated without spin–orbit coupling, which would split Pt 5d."], "structure": {"cell": {"a": 3.42, "c": 16.929}, "sites": [["Y", "1a", 0, 0, 0], ["Y", "2g", 0, 0, 0.1988], ["Y", "2g", 0, 0, 0.3964], ["Ru", "2h", 0.5, 0.5, 0.0999], ["Ru", "2h", 0.5, 0.5, 0.3009], ["Pt", "1d", 0.5, 0.5, 0.5]], "relaxed_in": "r²SCAN", "starting_structure": "a calculated one from the Alexandria database"}, "values": {"filled_shells": {"Y 4d": {"electrons_per_atom": 2.0, "centre_eV": -1.93, "lower_mark_eV": -3.6, "upper_mark_eV": -0.5}, "Ru 4d": {"electrons_per_atom": 7.5, "centre_eV": -1.44, "lower_mark_eV": -2.6, "upper_mark_eV": -0.5}, "Pt 5d": {"electrons_per_atom": 9.0, "centre_eV": -3.29, "lower_mark_eV": -4.1, "upper_mark_eV": -1.8}}, "states_at_the_fermi_level_per_eV_per_atom": 0.49, "mean_states_per_eV_per_atom_in_ranges_from_the_fermi_level": {"−1.5 to 0 eV": 1.49, "−0.3 to 0 eV": 0.59, "0 to 0.3 eV": 0.44, "0 to 1.5 eV": 0.4}, "shares_at_the_fermi_level_percent": {"Ru 4d": 38, "Y 4d": 37, "Pt 5d": 2, "the rest": 23}, "states_at_the_fermi_level_per_eV_per_atom_of_its_element": {"Y 4d": 0.36, "Ru 4d": 0.46, "Pt 5d": 0.11}}, "ground_state": {"method": "r²SCAN", "program": "our DFT code", "energy_above_hull_meV_per_atom": 19, "magnetic_order": "none"}, "notes_on_the_results": {"notes": ["Within 1.5 eV of the Fermi level the density of states, per eV and atom and averaged over about 0.1 eV, is highest (2.26) at the lower end of that range. Within 1.5 eV of the Fermi level it is lowest (0.27) at +0.55 eV."]}, "run_times": {"this_property": ["Our DFT code, r²SCAN single point with density of states (10 atoms, 300 k-points, 1,444-point k-mesh for the density of states): 22 s on 16 vCPUs (AMD EPYC)."]}}